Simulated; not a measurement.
{"formula": "Hf4N3S", "space_group": "P6_3/mmc", "property": "orbital make-up of the electronic states", "method": {"name": "r²SCAN, with Löwdin's projections of the states", "program": "our DFT code", "known_error": "In our tests on 61 crystals, our DFT code and VASP agreed within 0.05 eV on a centre and 1 point on a share nine times in ten, but another choice of orbitals often changes a share by 10 to 60% of itself, and typically moves a centre by 0.1 eV, or by 0.3 for an early metal's d and 0.7 for a metal's p."}, "notes": ["Our DFT code projects the states on free atoms' orbitals, made orthogonal by Löwdin's method, and our own script averages over energy, so counts and shares are approximate.", "A shell's centre is the mean energy of the middle 80% of its filled states, over all its element's atoms, and its marks are the means around their 10% and 90% points. Its count includes its share of the bonds, so a formally empty shell has one too.", "What a shell has below the lowest energy that is counted, as in the 2s bands of N, O and F, is left out, so its count can be short.", "Energies are from the Fermi level, and states are counted down to −12 eV. A shell may have gaps between its marks, so its centre is a mean and needn't be a level. Weight in a distant band can pull a mark far out, and the centre too.", "Densities of states are of both spins, and are converged to about 5%, except beside narrow peaks and in dips. Those at the Fermi level are averaged over about 0.1 eV, so beside a steep edge they take in its tail.", "The rest of the states lies in shells that aren't named, such as most elements' outer s, or in no orbital, as between the atoms. Most metals' empty p shells aren't projected on, so their neighbours' counts and shares take in part of that weight.", "These states are calculated without spin–orbit coupling, which would split Hf 5d."], "structure": {"cell": {"a": 3.256, "c": 22.465}, "sites": [["Hf", "4e", 0, 0, 0.1696], ["Hf", "4f", "1/3", "2/3", 0.0594], ["N", "2a", 0, 0, 0], ["N", "4f", "1/3", "2/3", 0.6128], ["S", "2c", "1/3", "2/3", 0.25]], "relaxed_in": "r²SCAN", "starting_structure": "a calculated one from the Open Quantum Materials Database"}, "values": {"filled_shells": {"Hf 5d": {"electrons_per_atom": 2.6, "centre_eV": -4.5, "lower_mark_eV": -7.7, "upper_mark_eV": -0.8}, "N 2p": {"electrons_per_atom": 4.1, "centre_eV": -6.13, "lower_mark_eV": -7.8, "upper_mark_eV": -4.4}, "S 3p": {"electrons_per_atom": 4.5, "centre_eV": -6.15, "lower_mark_eV": -8.2, "upper_mark_eV": -3.9}}, "states_at_the_fermi_level_per_eV_per_atom": 0.35, "mean_states_per_eV_per_atom_in_ranges_from_the_fermi_level": {"−1.5 to 0 eV": 0.22, "−0.3 to 0 eV": 0.26, "0 to 0.3 eV": 0.48, "0 to 1.5 eV": 0.44}, "shares_at_the_fermi_level_percent": {"Hf 5d": 78, "N 2p": 12, "S 3p": 3, "the rest": 7}, "states_at_the_fermi_level_per_eV_per_atom_of_its_element": {"Hf 5d": 0.55, "N 2p": 0.11, "S 3p": 0.08}}, "ground_state": {"method": "r²SCAN", "program": "our DFT code", "energy_above_hull_meV_per_atom": 104, "magnetic_order": "none"}, "notes_on_the_results": {"notes": ["Within 1.5 eV of the Fermi level the density of states, per eV and atom and averaged over about 0.1 eV, is highest (0.61) at +0.30 eV. It stays above half of that from −0.08 to +0.58 eV. Within 1.5 eV of the Fermi level it is lowest (0.085) at −0.75 eV."]}, "run_times": {"this_property": ["Our DFT code, r²SCAN single point with density of states (16 atoms, 507 k-points, 1,587-point k-mesh for the density of states): 61 s on 16 vCPUs (Intel Xeon)."]}}